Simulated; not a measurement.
{"formula": "YTaGe", "space_group": "P4/nmm", "property": "magnetic ground state among collinear orders", "method": {"name": "r²SCAN", "program": "dft", "known_error": "On metals with no moment on V to Ni or in an f shell in our tests, it told rightly whether a magnet has a net moment or is an antiferromagnet in 4 of 7, gave moments to 7 of 18 that have no magnetic order, and made weak magnets' moments several times too large. Its competing phases and elements may have used any of our builds. Put on one zero, their energies agreed within 0.13 meV per atom in nine of ten, but about one magnetic run in fifty ended in another state."}, "notes": ["The moments are spins alone, and a site's is that within a sphere whose radius is about 0.4 of its atom's shortest bond.", "The values with spin–orbit coupling rest on a further run, with no atom moved and the spins started along c. All the others leave it out.", "The polarisation is averaged over about 0.1 eV.", "r²SCAN can give a metal moments that are too large, or that the real one lacks, and can choose the wrong order."], "caution": "Some of these results are doubtful; see the notes after them.", "values": {"magnetic_order": "ferromagnetic", "kind_of_order_is_decided_in_this_method": true, "net_moment_μB_per_formula_unit": 0.67, "magnetisation_T": 0.12, "site_moments_μB": {"Y": 0.22, "Ta": 0.05}, "spin_polarisation_at_fermi_level_percent": 31, "with_spin_orbit": {"sizes_of_spin_moments_μB": {"Y": 0.22}, "net_spin_moment_μB_per_formula_unit": 0.65}, "without_it_on_the_same_k_points": {"sizes_of_spin_moments_μB": {"Y": 0.22}, "net_spin_moment_μB_per_formula_unit": 0.65}, "list_of_orders": [{"order": "parallel spins", "energy_meV_per_magnetic_atom": 0}, {"order": "spins opposed in all of the Y–Y pairs at 6.24 Å", "energy_meV_per_magnetic_atom": 4.9}, {"order": "no moments", "energy_meV_per_magnetic_atom": 104}]}, "structure": {"origin_choice": 2, "cell": {"a": 4.006, "c": 7.89}, "sites": [["Y", "2c", 0.25, 0.25, 0.3522], ["Ta", "2a", 0.75, 0.25, 0], ["Ge", "2c", 0.25, 0.25, 0.7582]], "relaxed_in": "r²SCAN", "starting_structure": "a calculated one, made by putting other elements into a structure from the Materials Project or the Crystallography Open Database and relaxing it with the learned potential PET-OMat"}, "ground_state": {"method": "r²SCAN", "program": "dft", "energy_above_hull_meV_per_atom": 4}, "notes_on_the_results": {"notes": ["By their coarse meshes of k-points, the list's energies can be several meV off.", "This is the lowest state found from eight collinear starts. The list's distances and energies, per Y, are from rougher runs with fewer k-points, on the structure relaxed from parallel spins. With the full k-points, and relaxed only where that promised a gain, the best other state lies 9.7 meV per Y higher."]}}